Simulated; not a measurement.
{"formula": "Cd5OS4", "space_group": "I-4m2", "property": "point defect", "of": {"defect": "O on S's site", "site": ["S", "4f", 0, 0.5, 0.6627]}, "method": {"name": "HSE06 supercell at one k-point, with the atoms held where r²SCAN left them after a search in PBEsol, and corrected for its size", "program": "VASP 6.6.1, with our DFT code for the band gap and the permittivities, and pydefect 0.10.1 for the correction"}, "notes": ["VASP then ran HSE06 on one of the defect's structures and on the perfect cell, with the atoms held. Those are the states that were stable in r²SCAN or might become so, and the hybrid hasn't tested any other charge. The valence-band top is the perfect cell's highest level, moved by r²SCAN's step from its k-point to the true top, and the gap of 1.7 eV is HSE06's by our DFT code.", "An electron that might trap itself beside it wasn't sought. Only the nearest neighbours are listed, so longer bonds may be left out.", "The remaining notes are on the crystal's structure and ground state.", "The gap of an oxide of Zn, Cd, In or tetravalent Sn in r²SCAN is often half the real one."], "values": {"host_band_gap_eV": 1.74, "stable_charges": [0], "transition_levels": []}, "structure": {"cell": {"a": 4.093, "c": 27.639}, "sites": [["Cd", "2a", 0, 0, 0], ["Cd", "4e", 0, 0, 0.2165], ["Cd", "4e", 0, 0, 0.3913], ["O", "2c", 0, 0.5, 0.25], ["S", "4f", 0, 0.5, 0.0543], ["S", "4f", 0, 0.5, 0.6627]], "relaxed_in": "r²SCAN", "starting_structure": "a calculated one, made by putting other elements into a structure from the Materials Project or the Crystallography Open Database and relaxing it with the learned potential PET-OMat"}, "ground_state": {"method": "r²SCAN", "program": "our DFT code", "energy_above_hull_meV_per_atom": 48, "magnetic_order": "none"}, "notes_on_the_results": {"notes": ["Charges from +2 to −2 were calculated, in a supercell of 90 atoms whose images lie 12.3 Å apart. There, at one mean-value k-point, away from Γ, VASP relaxed 18 defect structures with PBEsol, and then, with r²SCAN, the best at each charge that the defect held. A relaxation stops, often at its first step in the second functional, once it is predicted to gain under 4 meV more in the first or 8 meV in the second, and that gain is counted. One that runs out of steps may have up to 50 meV left. The size correction (after Kumagai and Oba) uses a static permittivity of 9.7 to 10.2 by axis. Of two sites it is on the one that is lowest at a charge of 0, by 0.13 eV in PBEsol. Its other charges were started only there, and on another site its levels may differ.", "The defect is neutral at every Fermi level, with no level found in the gap. No positive state was found to be stable in the gap. No negative state was found to be stable in the gap.", "Counting from the valence-band top, the study from r²SCAN's energies, in the same gap, has no level in the gap.", "At a charge of 0, it has 4 Cd at 2.24 to 2.27 Å, where S had 4 Cd at 2.53 Å."], "on_the_method": {"known_error": "This sort of defect wasn't checked systematically, but donors' levels deeper than 0.1 eV were 0.3 eV from measured ones on average, and anion vacancies' 0.5 eV."}}, "run_times": {"this_property": ["Our DFT code, r²SCAN single point (10 atoms, 49 k-points): 9 s on 4 vCPUs (AMD EPYC).", "Our DFT code, HSE06 single point with band energies (10 atoms, 81 k-points, bands at 1 k-point): 65 s on 16 vCPUs (AMD EPYC).", "Our DFT code, r²SCAN single point with band energies (10 atoms, 147 k-points, bands at 4 k-points): 14 s on 4 vCPUs (AMD EPYC).", "Our DFT code, r²SCAN DFPT Γ-point phonons, permittivity and Born charges with their ground state (10 atoms, 128 k-points, further k-points of its own for the field's response): 92 s on 16 vCPUs (AMD EPYC).", "pydefect, finite-size charge corrections, 14 runs: 2 to 3 s each on 4 vCPUs (AMD EPYC), summing to 40 s.", "Its runs, timed or not, include those on the perfect crystal, and the semilocal search for the defect's structures."]}}